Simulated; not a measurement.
{"material": "amorphous Fe₆₈B₁₆Ni₁₄Si₂", "nominal_atomic_percent": {"B": 16.0, "Fe": 68.0, "Ni": 14.0, "Si": 2.0}, "how_its_cells_were_made": "The learned potential PET-OMat-S 1.0 cooled 4 melts of about 100 atoms (starting temperature 2600 to 2700 K) at 72 to 73 K/ps, with its pressure corrected to DFT's, to 45% of their starting temperature, and then to 300 K in a few ps. VASP, in r²SCAN at one k-point, with collinear spin from a ferromagnetic start, then relaxed each glass's atoms and volume at 0 K. So fast a quench leaves more disorder than a real glass has, and the composition may really crystallise or unmix.", "cell": "Number 1 of 4. One cell's values scatter about the glass's.", "atoms_in_the_cell": {"B": 16, "Fe": 68, "Ni": 14, "Si": 2}, "structure": {"method": "A learned potential's quench, relaxed in r²SCAN by VASP.", "cubic_cell_side_angstrom": 10.216, "positions_angstrom": {"B": [[2.53, 0.15, 9.53], [4.98, 4.39, 0.8], [7.96, 5.87, 4.62], [8.28, 5.44, 8.16], [9.44, 4.22, 0.57], [5.32, 2.83, 6.48], [5.89, 6.26, 7.3], [7.36, 7.06, 0.97], [4.1, 2.8, 0.49], [0.57, 2.41, 7.49], [3.91, 5.92, 4.83], [0.68, 6.61, 3.36], [0.05, 9.15, 1.41], [5.72, 0.78, 9.09], [2.63, 1.44, 4.44], [1.4, 7.04, 6.52]], "Fe": [[10.18, 2.45, 9.42], [3.71, 7.24, 6.48], [7.11, 2.13, 5.35], [8.95, 6.09, 10.12], [2.26, 6.22, 8.29], [7.1, 1.37, 3.05], [0.86, 2.51, 5.5], [4.84, 5.36, 2.81], [0.63, 7.6, 10.06], [8.11, 2.77, 1.31], [7.84, 10.03, 6.65], [2.22, 2.24, 10.01], [8.59, 9.79, 2.76], [9.01, 4.22, 5.31], [3.11, 1.74, 2.26], [6.39, 9.88, 4.63], [6.12, 2.65, 10.17], [5.45, 8.82, 0.22], [3.66, 4.47, 9.45], [9.19, 0.55, 4.87], [5.32, 2.88, 2.3], [4.15, 9.61, 8.28], [5.94, 6.13, 5.24], [10.12, 6.59, 7.86], [0.79, 4.33, 3.75], [5.91, 8.36, 6.59], [1.84, 8.78, 7.7], [2.84, 4.08, 1.59], [4.95, 3.95, 4.82], [0.9, 1.23, 3.29], [8.38, 8.86, 0.37], [7.06, 4.84, 1.04], [10.12, 0.47, 7.29], [2.09, 5.14, 5.81], [6.58, 8.57, 2.36], [1.68, 7.87, 2.05], [8.83, 2.38, 6.93], [3.77, 9.75, 5.8], [8.01, 6.75, 6.62], [2.14, 3.66, 7.79], [7.06, 4.02, 3.74], [4.38, 2.39, 8.43], [4.25, 0.75, 0.31], [3.34, 2.43, 6.16], [4.76, 1.5, 4.42], [1.44, 0.02, 5.47], [4.52, 7.03, 8.71], [2.94, 9.77, 3.48], [2.92, 6.24, 0.67], [9.06, 8.66, 8.35], [2.16, 1.1, 7.74], [2.15, 7.79, 4.76], [6.86, 0.54, 0.81], [7.07, 7.06, 9.0], [9.0, 4.93, 2.64], [10.0, 8.54, 6.13], [2.96, 8.47, 10.08], [7.99, 8.11, 4.58], [0.29, 8.83, 3.72], [5.34, 6.49, 0.69], [0.48, 10.03, 9.53], [6.96, 4.41, 6.64], [9.59, 0.92, 1.16], [0.57, 3.03, 1.64], [4.84, 7.95, 4.23], [10.03, 6.39, 5.13], [9.21, 7.41, 2.16], [0.73, 5.63, 1.54]], "Ni": [[5.98, 4.84, 8.93], [2.89, 3.4, 3.89], [8.29, 0.98, 9.13], [10.06, 4.34, 7.46], [1.81, 10.2, 1.27], [6.98, 6.4, 2.95], [5.55, 0.75, 6.85], [8.21, 3.78, 9.13], [5.02, 0.06, 2.47], [4.36, 4.84, 7.03], [2.61, 5.91, 3.3], [1.06, 4.67, 9.73], [4.05, 7.97, 2.07], [6.73, 9.41, 8.59]], "Si": [[6.78, 2.35, 7.95], [9.15, 2.59, 3.53]]}}, "density": {"method": "The volume that VASP's r²SCAN gave after the learned potential's quench.", "known_error": "Against 31 measured amorphous metals it was 3% high on average, and its root-mean-square error in a change was 9%.", "g_per_cm3": 7.55}}